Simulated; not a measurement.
{"material": "amorphous Ti₆₀Si₂₀La₁₄Hf₆ oxide", "family": "amorphous high-κ oxides", "design": {"base": "Ti", "second": "Hf", "second_percent": 6, "third": "Si", "third_percent": 20, "fourth": "La", "fourth_percent": 14, "nitrogen": 0}, "nominal_atomic_percent": {"Hf": 2.05, "La": 4.78, "O": 65.87, "Si": 6.83, "Ti": 20.48}, "method": "One cell of this glass, which learned potentials quenched from the melt and DFT then relaxed. One cell's values scatter about the glass's. Springs kept the hot anions from pairing. So fast a quench leaves more disorder than a real glass has, and the composition may really crystallise or unmix. VASP then calculated the cells in r²SCAN+rVV10 at one k-point, without spin. A cell counts as relaxed if no force is over 0.15 eV/Å. A learned potential proposes how the ions follow a strain or a field, and directions in which it slides are pinned. That can leave one cell's modulus a fifth too high. The moduli are Voigt's averages, an upper bound. Neighbours are counted within 1.32 times the cation's usual distance to its three nearest anions, and their means are over the cations. The mean bond length averages each kind of bond's median. The formation energy is from the elements' crystals and molecules, whose runs had their own cutoff and k-meshes, with no correction. The electrons' responses are plain r²SCAN's. The spectrum is of independent electrons on a finer mesh, with the empty bands raised by HSE06's shift. Tauc's line is fitted where α is 30,000 to 200,000 per cm, and no gap is given where it ends well below the cells' lowest transitions. The index is at 633 nm, from ε∞ in a finite field, with that spectrum's dispersion.", "check_against_measurements": {"summary": "Against measurements on dense films and bulk glasses of oxides and oxynitrides, this method's mean error, and its root-mean-square error in a change, were: density 1% low and 5% (45 cases); Young's modulus 18% low and 21% (29 cases); index 1% high and 3% (34 cases); dielectric constant κ 3% low and 37% (76 cases); Tauc gap 13% low and 23% (31 cases, and 1 with no value). Over amorphous materials of all sorts, they were 1% high and 2% for 50 bond lengths, and 1% high and 13% for 53 coordination numbers. No formation energy or thermal conductivity was compared.", "properties": {"density": {"bar": "met", "least_change_taken_as_resolved": "12%"}, "Young's modulus": {"bar": "missed, with an error in a change of 21% (23% among films), against a bar of 11% and 64% for predicting no change", "least_change_taken_as_resolved": "26%"}, "refractive index": {"bar": "missed, with an error in a change of 4.1% among films, against a bar of 3.5% and 19% for predicting no change", "least_change_taken_as_resolved": "7%"}, "dielectric constant κ": {"bar": "missed, with an error in a change of 37% (45% among films), against a bar of 15% and 90% for predicting no change", "least_change_taken_as_resolved": "57%"}, "Tauc gap": {"bar": "missed, with an error in a change of 23%, against a bar of 9% and 39% for predicting no change", "least_change_taken_as_resolved": "26%"}, "mean bond length": {"bar": "missed, with an error in a change of 2.7% among films, against a bar of 2% and 22% for predicting no change", "least_change_taken_as_resolved": "4%"}, "mean coordination number": {"bar": "missed, with an error in a change of 13% (15% among films), against a bar of 10% and 69% for predicting no change", "least_change_taken_as_resolved": "17%"}}}, "atoms_in_the_cell": {"Hf": 2, "La": 4, "O": 64, "Si": 7, "Ti": 20}, "density_g_per_cm3": 4.484, "youngs_modulus_gpa": 114.122, "mean_coordination": 5.667, "mean_bond_length_angstrom": 2.017, "formation_energy_ev_per_atom": -3.322, "static_dielectric_constant": 20.343, "refractive_index": 2.167, "tauc_gap_ev": 4.145, "bulk_modulus_gpa": 99.91, "shear_modulus_gpa": 43.57, "electronic_dielectric_constant": 4.479, "hse06_gap_between_levels_at_gamma_ev": 4.204, "failures": [], "structure_from_the_learned_potential": {"cubic_cell_side_angstrom": 10.456, "positions_angstrom": {"Hf": [[5.181, 4.199, 0.787], [10.251, 2.027, 7.294]], "La": [[6.874, 1.486, 5.809], [4.1, 8.286, 5.05], [9.933, 5.999, 6.921], [0.223, 8.564, 9.943]], "O": [[4.16, 2.481, 5.107], [1.61, 2.057, 5.907], [3.528, 5.385, 8.893], [4.847, 8.564, 1.437], [3.751, 3.519, 2.603], [0.561, 3.85, 7.838], [9.185, 6.523, 0.118], [6.295, 2.874, 1.727], [9.24, 7.881, 8.142], [3.106, 4.104, 6.919], [7.698, 3.367, 4.249], [2.832, 0.275, 4.097], [8.35, 5.274, 8.291], [1.143, 6.863, 1.027], [5.254, 9.325, 8.475], [9.554, 8.096, 5.663], [10.232, 10.298, 1.4], [1.773, 8.588, 5.331], [3.474, 3.216, 0.12], [1.326, 4.422, 0.012], [1.364, 6.919, 8.348], [4.544, 5.773, 5.156], [7.655, 0.107, 7.853], [7.98, 9.979, 4.509], [2.385, 4.306, 4.563], [3.148, 10.047, 6.89], [6.163, 8.075, 3.728], [6.963, 8.028, 6.533], [6.882, 5.031, 10.404], [0.301, 10.106, 3.909], [9.23, 8.15, 3.092], [5.389, 0.629, 0.26], [9.884, 1.13, 9.143], [0.423, 2.203, 2.693], [0.691, 6.337, 4.467], [8.497, 1.456, 2.525], [5.596, 0.879, 3.221], [9.073, 5.12, 2.483], [6.015, 4.489, 7.212], [8.464, 9.448, 9.873], [7.93, 6.178, 4.83], [3.904, 5.754, 1.316], [5.004, 1.393, 7.753], [3.213, 0.103, 9.722], [5.636, 3.116, 9.51], [7.083, 7.054, 1.551], [8.234, 2.677, 7.649], [6.795, 7.43, 9.449], [10.274, 4.011, 4.802], [9.488, 3.59, 0.526], [0.409, 0.09, 6.992], [9.318, 1.653, 5.451], [1.173, 4.65, 2.414], [5.8, 5.142, 2.874], [5.456, 10.107, 5.903], [2.587, 2.239, 8.533], [7.251, 9.665, 1.886], [3.244, 7.857, 9.926], [1.105, 1.875, 0.388], [3.884, 7.181, 7.295], [3.121, 6.953, 3.278], [2.893, 1.374, 1.922], [7.894, 1.45, 0.029], [2.153, 9.14, 1.77]], "Si": [[4.686, 10.328, 7.302], [7.541, 6.509, 0.084], [8.377, 0.492, 9.262], [6.303, 8.351, 2.131], [2.79, 3.126, 5.668], [2.946, 6.905, 8.627], [0.936, 4.835, 4.0]], "Ti": [[9.4, 2.564, 3.938], [4.203, 1.807, 9.441], [9.785, 1.848, 0.854], [4.031, 5.261, 3.332], [7.613, 8.556, 8.244], [2.004, 3.105, 1.388], [1.457, 0.2, 2.394], [0.243, 8.14, 4.345], [7.583, 5.052, 3.509], [1.687, 10.414, 5.794], [6.652, 1.184, 1.57], [7.223, 3.966, 8.534], [8.927, 9.932, 2.905], [4.481, 9.466, 10.167], [10.251, 5.224, 1.011], [4.0, 1.589, 3.424], [2.83, 7.321, 1.452], [7.735, 8.115, 4.945], [4.499, 5.366, 6.93], [2.143, 3.923, 8.842]]}}, "structure_relaxed_by_dft": {"cubic_cell_side_angstrom": 10.46, "positions_angstrom": {"Hf": [[5.17, 4.21, 0.789], [10.238, 2.022, 7.271]], "La": [[6.846, 1.512, 5.799], [4.121, 8.258, 5.093], [9.956, 5.987, 6.939], [0.208, 8.559, 9.951]], "O": [[4.17, 2.481, 5.117], [1.611, 2.058, 5.927], [3.565, 5.376, 8.923], [4.858, 8.533, 1.426], [3.772, 3.519, 2.605], [0.546, 3.836, 7.849], [9.198, 6.517, 0.092], [6.285, 2.876, 1.723], [9.253, 7.891, 8.134], [3.095, 4.125, 6.927], [7.7, 3.388, 4.204], [2.8, 0.327, 4.104], [8.315, 5.276, 8.28], [1.133, 6.886, 1.058], [5.256, 9.334, 8.493], [9.568, 8.099, 5.656], [10.267, 10.323, 1.4], [1.795, 8.612, 5.297], [3.465, 3.21, 0.133], [1.321, 4.47, 0.006], [1.381, 6.866, 8.348], [4.554, 5.737, 5.174], [7.657, 0.104, 7.837], [7.982, 9.968, 4.504], [2.387, 4.284, 4.561], [3.135, 10.037, 6.924], [6.172, 8.073, 3.73], [6.95, 8.03, 6.538], [6.883, 5.024, 10.408], [0.282, 10.115, 3.918], [9.267, 8.15, 3.067], [5.393, 0.625, 0.272], [9.876, 1.135, 9.134], [0.431, 2.201, 2.663], [0.707, 6.333, 4.503], [8.496, 1.446, 2.511], [5.593, 0.872, 3.225], [9.093, 5.144, 2.485], [6.011, 4.429, 7.208], [8.456, 9.457, 9.871], [7.934, 6.184, 4.82], [3.866, 5.745, 1.314], [5.003, 1.393, 7.771], [3.213, 0.111, 9.735], [5.624, 3.121, 9.525], [7.109, 7.052, 1.545], [8.228, 2.67, 7.647], [6.803, 7.428, 9.443], [10.282, 3.997, 4.808], [9.488, 3.604, 0.548], [0.387, 0.091, 6.97], [9.3, 1.668, 5.423], [1.169, 4.652, 2.425], [5.796, 5.164, 2.85], [5.441, 10.118, 5.909], [2.602, 2.252, 8.525], [7.261, 9.662, 1.887], [3.223, 7.868, 9.94], [1.101, 1.94, 0.326], [3.907, 7.175, 7.318], [3.143, 6.947, 3.301], [2.875, 1.379, 1.919], [7.889, 1.448, 0.022], [2.187, 9.14, 1.828]], "Si": [[4.68, 10.335, 7.317], [7.552, 6.5, 0.07], [8.368, 0.496, 9.251], [6.316, 8.343, 2.13], [2.796, 3.125, 5.685], [2.965, 6.893, 8.65], [0.94, 4.835, 4.016]], "Ti": [[9.391, 2.581, 3.911], [4.201, 1.816, 9.46], [9.784, 1.867, 0.813], [4.038, 5.257, 3.351], [7.617, 8.558, 8.242], [1.977, 3.103, 1.393], [1.473, 0.19, 2.437], [0.253, 8.135, 4.338], [7.586, 5.086, 3.478], [1.696, 10.42, 5.805], [6.666, 1.186, 1.589], [7.219, 3.949, 8.548], [8.95, 9.938, 2.902], [4.489, 9.48, 10.182], [10.293, 5.261, 1.014], [4.0, 1.609, 3.412], [2.848, 7.323, 1.475], [7.742, 8.125, 4.959], [4.518, 5.352, 6.954], [2.135, 3.928, 8.848]]}}, "run_times": ["melt and quench on the learned potential PET-MAD-S 1.6 (with VASP's single points, to correct its pressure), 6 runs (97 to 102 atoms): 6,347 to 7,503 s each on 4 vCPUs (AMD EPYC).", "r²SCAN+rVV10 relaxation in VASP, 6 runs (97 to 102 atoms): 569 to 1,776 s each on 16 vCPUs (AMD EPYC).", "r²SCAN response to a field in VASP, 4 runs (97 to 100 atoms): 1,745 to 3,511 s each on 16 vCPUs (AMD EPYC).", "r²SCAN+rVV10 force constants in VASP, 4 runs (97 to 100 atoms): 994 to 1,050 s each on 16 vCPUs (AMD EPYC).", "r²SCAN+rVV10 elastic constants in VASP, 6 runs (97 to 102 atoms): 1,109 to 2,032 s each on 16 vCPUs (AMD EPYC, Intel Xeon).", "HSE06 levels in VASP, 4 runs (97 to 100 atoms): 241 to 366 s each on 16 vCPUs (AMD EPYC, Intel Xeon).", "r²SCAN optical spectrum in VASP, 4 runs (97 to 100 atoms): 533 to 1,263 s each on 16 vCPUs (AMD EPYC, Intel Xeon)."]}